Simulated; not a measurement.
{"formula": "MgCd4Se5", "space_group": "I-4", "property": "point defect", "of": {"defect": "In on Cd's site"}, "method": {"name": "r²SCAN+rVV10 supercell at one k-point, searched from several starting structures in PBEsol, corrected for its size, and set against HSE06's band edges", "program": "VASP 6.6.1, with our DFT code for the band edges and the permittivity, and pydefect 0.10.1 for the correction"}, "notes": ["Charges from +1 to −1 were calculated, in a supercell of 50 atoms whose images lie 9.6 Å apart. There, at one mean-value k-point, away from Γ, VASP relaxed nine defect structures with PBEsol, and then, with r²SCAN+rVV10, the best at each charge that the defect held. A relaxation stops, often at its first step in the second functional, once it is predicted to gain under 4 meV more in the first or 8 meV in the second, and that gain is counted. One that runs out of steps may have up to 50 meV left. The size correction (after Kumagai and Oba) uses a static permittivity of 9.0.", "Only the nearest neighbours are listed, so longer bonds may be left out.", "The remaining notes are on the crystal's structure and ground state.", "The gap in r²SCAN+rVV10 is typically 20 to 30% too narrow, by our tests."], "caution": "Some of these results are doubtful; see the notes after them.", "values": {"host_band_gap_eV": 1.94, "stable_charges": [1, 0], "transition_levels": [{"charges": "+1/0", "above_valence_band_eV": 1.92, "below_conduction_band_eV": 0.02, "kind": "shallow donor"}], "formation_energy_with_fermi_level_at_valence_band_top_eV": {"+1": -1.38, "0": 0.53}, "formation_energy_with_fermi_level_in_mid_gap_eV": -0.41, "growth_for_these_energies": {"favours_the_defect": "most", "chemical_potentials_from_elements_at_0_K_eV": {"In": 0.0, "Cd": -0.14}, "in_equilibrium_with": ["the phases into which the crystal would decompose, in its place", "solid CdSe from the Materials Project", "solid InSe from the Materials Project"]}}, "structure": {"cell": {"a": 9.589, "c": 6.065}, "sites": [["Mg", "2a", 0, 0, 0], ["Cd", "8g", 0.1003, 0.2984, 0.5008], ["Se", "2c", 0, 0.5, 0.25], ["Se", "8g", 0.0973, 0.8044, 0.757]], "relaxed_in": "r²SCAN+rVV10", "starting_structure": "a calculated one, made by putting other elements into a structure from the Materials Project or the Crystallography Open Database and relaxing it with the learned potential PET-OMat"}, "ground_state": {"method": "r²SCAN+rVV10", "program": "our DFT code", "energy_above_hull_meV_per_atom": 6, "magnetic_order": "none"}, "notes_on_the_results": {"notes": ["Aligned by the mean electrostatic potential, HSE06's valence-band top lies 0.28 eV below r²SCAN+rVV10's, and its conduction-band bottom 0.21 eV above r²SCAN+rVV10's, whose gap is 1.44 eV with the supercell's settings. Unless it is said below, a deep level stays put while those edges move, so its depth changes by that edge's shift.", "The level (+1/0) is shallow: no deeper state of its electron was found by a search that began in PBEsol, and a hydrogen-like model with a calculated band mass of 0.14 free-electron masses binds it by roughly 0.024 eV.", "At a charge of +1, it has 4 Se at 2.59 Å, where Cd had 4 Se at 2.64 Å.", "These energies put the crystal 6 meV per atom above its competing phases of other formulas, which is within the functional's error, so it is taken as level with them, which narrows the chemical potentials' range or fixes them.", "At a charge of −1 the extra electrons spread widely from each of the search's usual starting structures that settled in PBEsol, whose conduction band lies too low. So two distorted starting structures were relaxed again at a k-point where that band lies 0.95 eV higher. The lowest structure that kept those electrons localised was relaxed in r²SCAN+rVV10 at the usual k-point, and kept them there too.", "With the Fermi level at the valence-band top, the formation energy is 3.42 eV at a charge of −1. By these runs that charge is never stable, and in a larger cell the defect may not keep it.", "With the Fermi level less than 1.38 eV above the valence-band top its energy is below zero, so it would form until it had pushed the Fermi level back."], "on_the_method": {"known_error": "Twenty donors' levels were 0.15 eV from measured ones on average, but the seven deeper than 0.1 eV were 0.4 off and the worst 1.4; formation energies were 0.5 eV off for Schottky and Frenkel pairs, nearly all in halides, and a like calculation of neutral oxygen vacancies was 0.8 eV off."}}, "run_times": {"this_property": ["Our DFT code, r²SCAN single point, 2 runs (10 atoms): 7 s (32 k-points) and 14 s (160 k-points) on 4 vCPUs (AMD EPYC).", "Our DFT code, r²SCAN single point with band energies, 2 runs (10 atoms, 32 k-points): 7 s (bands at 3 k-points) and 23 s (bands at 45 k-points) on 4 vCPUs (AMD EPYC).", "Our DFT code, HSE06 single point (10 atoms, 45 k-points): 44 s on 16 vCPUs (Intel Xeon).", "Our DFT code, r²SCAN single point with band energies (10 atoms, 81 k-points, bands at 4 k-points): 11 s on 4 vCPUs (AMD EPYC).", "Our DFT code, r²SCAN DFPT Γ-point phonons, permittivity and Born charges with their ground state (10 atoms, 48 k-points, 192-point k-mesh for the density and further k-points of its own for the field's response): 6.6 min on 4 vCPUs (Intel Xeon Platinum 8488C).", "pydefect, finite-size charge corrections, 14 runs: 2 to 3 s each on 4 vCPUs, summing to 30 s.", "Its runs, timed or not, include those on the perfect crystal, and any on an element, but not those behind its hull of competing phases."]}}